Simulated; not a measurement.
{"material": "amorphous La₂Si₂O₇", "defect": "P in place of Si", "method": "These results are calculated by density functional theory, in the hybrid HSE06 unless a key names another functional. The film is modelled by 6 periodic cells, with no surface, which were chosen from 8 for a low energy, a wide gap and few dangling bonds. First the learned potential PET-MAD-S 1.6 quenched them from the melt at about 70 K/ps, with springs to keep hot anions from pairing. r²SCAN then aged each by keeping whichever of over 100 local disturbances lowered it, and r²SCAN+rVV10 relaxed it to zero stress. Plain r²SCAN then relaxed its atoms once more. Each site is a random Si atom of a cell. The film only relaxes about the defect, and isn't melted or annealed with it, so an impurity that was there during growth may be bonded otherwise. Our plane-wave PAW DFT code relaxed each charge at fixed volume and spin, first in r²SCAN (500 eV) from distorted starts and from the neighbouring charges' structures, and then in HSE06 (450 eV) from the best of those, at Γ. Spin–orbit coupling and zero-point motion are left out. Charged cells have Kumagai and Oba's correction, and vertical levels that of Gake et al., both in our own code, with the film's dielectric constants from perturbation theory in r²SCAN, at Γ in one to three of its cells.", "known_error": "In our tests, mostly on vacancies, H and main-group guests in oxides and nitrides, a site's thermodynamic level in HSE06 moved by 0.05 eV in VASP at the same structures (root mean square), by 0.2 in a cell four times as large, and by 0.2 with 60% more starts, which moved a mean of six sites by 0.1. Most hardly moved, and a few by 1 eV or more. Those starts moved HSE06's vertical levels by 0.4 eV, and formation energies in both HSE06 and r²SCAN by 0.2, apart from two sites in Si₃N₄. Where we compared them, HSE06's gaps of such cells lay from about 1.5 eV under measured ones (SiO₂ and AlN) to about 1 over (Nb₂O₅), so whether a level near an edge is in a real film's gap isn't settled.", "check_against_measurements": "In HSE06, eleven vertical levels in amorphous oxides were 0.9 eV from measured absorption, photoemission and detrapping energies (root mean square), which misses our bar of 0.6, though an absorption also has the attraction that these leave out. The error in a change was 1.2 eV, against 2.1 for predicting none. HSE06's thermodynamic levels in two silicate glasses failed against redox potentials in melts: under 80% of pairs were in order, and changes were worse than predicting none. A melt compensates each charge and these cells don't, and the errors follow the defect's charge, by about 1 eV for each unit.", "definitions": "A level is the Fermi level at which two relaxed charges are equal in energy, whatever barrier lies between them. A vertical level keeps the atoms of its first charge, and has no attraction between electron and hole. Each method's edges are its own highest filled and lowest empty levels of the same cell with nothing added. They can be tail states, and they and the film's own traps can lie on the miscoordinated atoms that a fast quench leaves. U is the level at which a charge gains an electron less that at which it loses one. It is given only at sites where every carrier is on or beside the defect, and the spin on the P changes in both steps with no bond between anions made or broken, so its mean needn't be the difference of the mean levels. A carrier counts as spread if under about half of it lies in a sphere of 15 atoms' volume. So small a cell can't hold a shallow, hydrogen-like state. A state with no unpaired electron is spin-restricted. Each method has its own state of each charge, which is the lowest that it found, except that one with a spread carrier has to be 0.7 eV lower to count, and one with a carrier trapped elsewhere 0.5 eV. Charges that weren't tried can be lower, as the film itself can trap further carriers. A bond is any contact within 0.45 Å of the covalent radii's sum that no third atom bridges at over 80°. Formation energies have the Fermi level at the method's own valence edge, and exchange atoms with black P and Si. They leave out what the glass itself gained, where undoing the defect shows a gain. If the P held all the change, its formal valence would be the charge plus 4. An atom's spin or share is that in its Voronoi cell.", "charges_tried": ["+1", "0", "−1"], "site": "1 of 6", "place_angstrom": [9.04, 5.86, 6.67], "bonds_of_the_Si_that_was_there_in_r2scan": "O at 1.60, O at 1.61, O at 1.63, O at 1.66 Å", "the_host_cells_atoms_by_number_of_bonds_in_r2scan": {"La": {"6": 1, "7": 9, "8": 8, "9": 2}, "O": {"2": 4, "3": 41, "4": 25}, "Si": {"4": 20}}, "structure_before_relaxing_made_from_the_r2scan_host": {"lattice_angstrom": [[11.653, -0.298, -0.091], [-0.302, 11.568, 0.179], [-0.093, 0.178, 11.72]], "positions_angstrom": {"La1": [3.05, 7.36, 1.51], "La2": [6.47, 0.7, 4.07], "La3": [3.47, 11.09, 6.94], "La4": [6.36, 5.7, 11.92], "La5": [8.95, 8.42, 9.09], "La6": [4.01, 3.7, 6.88], "La7": [3.03, 3.12, 10.58], "La8": [7.84, 4.84, 3.77], "La9": [9.63, 1.43, 6.59], "La10": [5.71, 7.01, 6.27], "La11": [9.17, 8.69, 0.76], "La12": [8.57, 8.97, 4.64], "La13": [1.83, 1.69, 4.44], "La14": [5.5, 8.92, 10.52], "La15": [0.8, 5.25, 5.15], "La16": [1.0, 9.19, 10.08], "La17": [8.25, 2.03, 0.75], "La18": [0.55, 9.43, 4.1], "La19": [9.4, 4.16, 9.6], "La20": [11.39, 0.55, 10.9], "O21": [3.84, 5.47, 2.42], "O22": [8.76, 4.33, 6.16], "O23": [4.44, 1.96, 8.68], "O24": [2.73, 4.1, 4.5], "O25": [10.22, 10.45, 3.8], "O26": [8.05, 2.73, 8.0], "O27": [0.82, 5.03, 11.79], "O28": [10.61, 6.12, 10.33], "O29": [3.31, 9.56, 11.32], "O30": [4.71, 10.83, 9.09], "O31": [1.0, 10.98, 5.93], "O32": [3.72, 4.87, 9.14], "O33": [5.69, 11.17, 6.44], "O34": [7.97, -0.02, 8.05], "O35": [0.23, 3.85, 2.39], "O36": [10.78, 2.97, 7.98], "O37": [6.52, 0.99, 10.16], "O38": [7.56, 9.22, 2.39], "O39": [1.23, 7.6, 6.42], "O40": [7.45, 6.61, 2.19], "O41": [8.63, 6.14, 8.18], "O42": [8.06, 11.12, 5.7], "O43": [10.46, 9.49, 10.63], "O44": [6.14, 7.95, 4.11], "O45": [10.28, 7.98, 2.83], "O46": [1.17, 2.32, 9.37], "O47": [5.41, 7.98, 1.34], "O48": [3.39, 6.13, 6.46], "O49": [8.51, 0.49, 2.81], "O50": [10.4, 10.99, 7.6], "O51": [1.55, 3.96, 7.16], "O52": [1.65, 11.4, 3.25], "O53": [1.45, 2.31, 0.5], "O54": [10.66, 6.03, 1.2], "O55": [1.34, 11.13, 11.65], "O56": [3.66, 11.09, 1.59], "O57": [4.09, 11.18, 4.22], "O58": [7.81, 4.11, 11.17], "O59": [0.66, 1.55, 6.87], "O60": [7.17, 2.53, 5.49], "O61": [6.12, 1.41, 1.72], "O62": [10.69, 6.03, 6.61], "O63": [3.95, 0.71, 10.83], "O64": [10.16, -0.5, 1.01], "O65": [0.85, 6.93, 3.27], "O66": [4.82, 3.41, 0.33], "O67": [7.3, 9.07, 7.2], "O68": [8.18, 6.73, 5.61], "O69": [11.04, 1.25, 2.76], "O70": [9.22, 3.16, 2.77], "O71": [10.53, 2.89, 11.73], "O72": [5.28, 4.91, 4.62], "O73": [1.35, 10.97, 8.48], "O74": [6.67, 3.88, 2.0], "O75": [4.08, 6.75, 11.0], "O76": [11.21, 8.07, 8.29], "O77": [10.62, 8.46, 5.73], "O78": [5.19, 7.18, 8.74], "O79": [3.65, 8.7, 6.68], "O80": [7.6, 7.63, 10.94], "O81": [2.58, 7.3, 8.74], "O82": [3.49, 1.66, 5.88], "O83": [9.09, 1.1, 10.24], "O84": [4.41, 2.93, 3.01], "O85": [7.55, 10.25, 10.46], "O86": [6.26, 4.59, 7.09], "O87": [11.2, 2.86, 4.73], "O88": [2.76, 9.1, 3.09], "O89": [10.27, 5.47, 3.82], "O90": [0.98, 7.61, 11.83], "Si91": [5.41, 2.85, 1.72], "Si92": [0.38, 3.47, 0.78], "Si93": [0.31, 11.45, 7.35], "Si94": [5.01, 0.74, 9.56], "Si95": [6.53, 7.95, 2.53], "Si96": [10.01, -0.03, 2.56], "Si97": [7.11, 10.66, 6.96], "Si98": [7.39, 3.51, 6.77], "Si99": [7.89, 0.19, 9.69], "Si100": [11.33, 7.54, 6.81], "Si101": [3.9, 6.44, 9.42], "Si102": [0.68, 2.85, 7.93], "Si103": [2.75, 7.46, 7.09], "Si104": [-0.1, 6.41, 11.7], "Si105": [10.93, 6.48, 2.76], "Si106": [3.11, 10.69, 3.06], "Si107": [4.08, 4.46, 3.64], "Si108": [2.93, 11.05, 11.85], "Si109": [10.71, 2.8, 3.18], "P110": [9.04, 5.86, 6.67]}}, "gap_in_hse06_ev": 6.17, "gap_in_r2scan_ev": 4.92, "levels": [{"charges": "+1/0", "above_valence_edge_in_hse06_ev": 5.07, "below_conduction_edge_in_hse06_ev": 1.1, "above_valence_edge_in_r2scan_ev": 4.24}, {"charges": "0/−1", "above_valence_edge_in_hse06_ev": 3.21, "below_conduction_edge_in_hse06_ev": 2.96, "above_valence_edge_in_r2scan_ev": 2.55}, {"charges": "+1/−1", "above_valence_edge_in_hse06_ev": 4.14, "below_conduction_edge_in_hse06_ev": 2.03, "above_valence_edge_in_r2scan_ev": 3.39}], "vertical_levels": [{"from_charge": "0", "to_charge": "+1", "above_valence_edge_in_hse06_ev": 2.48, "below_conduction_edge_in_hse06_ev": 3.68}, {"from_charge": "0", "to_charge": "−1", "above_valence_edge_in_hse06_ev": 5.93, "below_conduction_edge_in_hse06_ev": 0.23}, {"from_charge": "−1", "to_charge": "0", "above_valence_edge_in_hse06_ev": 0.73, "below_conduction_edge_in_hse06_ev": 5.44}], "u_by_charge_in_hse06_ev": {"0": -1.86}, "states_in_hse06": [{"charge": "+1", "unpaired_electrons": 0, "lowest_of_the_charges_tried_at_fermi_levels": "below 4.14 eV", "formation_energy_in_r2scan_ev": -0.4, "correction_included_in_hse06_ev": 0.14, "bonds_of_the_added_P": "O at 1.50, O at 1.52, O at 1.54, O at 1.57 Å", "unpaired_electrons_tried_in_either_method": [0], "starts": {"HSE06": 1, "r²SCAN": 7}, "largest_force_ev_per_angstrom": 0.012, "relaxed_positions_of_atoms_that_moved_over_0.15_angstrom": {"La5": [8.94, 8.66, 9.05], "O28": [10.73, 5.95, 10.32], "O33": [5.69, 11.33, 6.48], "O44": [6.29, 7.81, 4.1], "O57": [4.22, 11.08, 4.19], "O60": [7.28, 2.62, 5.43], "O68": [8.26, 6.77, 5.76]}}, {"charge": "0", "unpaired_electrons": 1, "carriers": "on or beside the defect", "formation_energy_in_r2scan_ev": 3.83, "bonds_of_the_added_P": "O at 1.54, O at 1.58, O at 1.63, O at 1.65 Å", "atoms_with_most_spin": [{"atom": "P110", "spin": 0.35}, {"atom": "O62", "spin": 0.12, "from_the_added_atom_angstrom": 1.6, "bonds": "P at 1.65, Si at 1.69, La at 2.61 Å"}, {"atom": "O41", "spin": 0.11, "from_the_added_atom_angstrom": 1.5, "bonds": "P at 1.54, La at 2.55, La at 2.62 Å"}, {"atom": "O68", "spin": 0.11, "from_the_added_atom_angstrom": 1.6, "bonds": "P at 1.58, La at 2.51, La at 2.57, La at 2.68 Å"}], "unpaired_electrons_tried_in_either_method": [1], "starts": {"HSE06": 1, "r²SCAN": 15}, "largest_force_ev_per_angstrom": 0.043, "relaxed_positions_of_atoms_that_moved_over_0.15_angstrom": {"La10": [5.58, 6.97, 6.2], "O22": [8.74, 4.6, 6.28], "O28": [10.73, 5.98, 10.28], "O33": [5.68, 11.37, 6.49], "O41": [8.51, 6.04, 8.26], "O57": [4.24, 11.1, 4.18], "O60": [7.36, 2.69, 5.42], "O77": [10.67, 8.39, 5.6], "P110": [9.0, 6.12, 6.81]}}, {"charge": "−1", "unpaired_electrons": 0, "carriers": "on or beside the defect", "lowest_of_the_charges_tried_at_fermi_levels": "above 4.14 eV", "formation_energy_in_r2scan_ev": 6.38, "correction_included_in_hse06_ev": 0.12, "bonds_of_the_added_P": "O at 1.55, O at 1.58, O at 1.63, La at 2.80 Å", "other_minima": [{"uncorrected_energy_over_this_in_hse06_ev": 0.24, "unpaired_electrons": 0}], "unpaired_electrons_tried_in_either_method": [0, 2], "starts": {"HSE06": 2, "r²SCAN": 30}, "largest_force_ev_per_angstrom": 0.051, "relaxed_positions_of_atoms_that_moved_over_0.15_angstrom": {"La2": [6.54, 0.78, 3.9], "La4": [6.55, 5.78, 11.75], "La5": [9.03, 9.03, 8.79], "La6": [3.87, 3.76, 6.85], "La9": [9.73, 1.34, 6.47], "La10": [5.25, 7.36, 5.87], "La14": [5.5, 8.86, 10.39], "La15": [0.69, 5.27, 5.29], "La17": [8.4, 2.29, 0.55], "La18": [0.52, 9.34, 4.24], "La19": [9.53, 4.59, 9.02], "O21": [3.85, 5.6, 2.55], "O22": [8.22, 4.74, 6.56], "O23": [4.19, 1.82, 8.7], "O26": [8.29, 2.5, 7.75], "O27": [0.94, 4.96, 11.96], "O28": [10.84, 5.94, 10.33], "O32": [3.56, 4.89, 9.11], "O33": [5.69, 11.63, 6.51], "O34": [8.08, -0.17, 8.05], "O35": [0.34, 3.75, 2.53], "O37": [6.51, 1.08, 9.95], "O38": [7.63, 9.23, 2.24], "O39": [1.06, 7.82, 6.41], "O41": [8.6, 6.74, 7.96], "O43": [10.47, 9.64, 10.55], "O44": [5.99, 8.16, 3.85], "O47": [5.47, 7.99, 1.14], "O48": [3.1, 6.23, 6.38], "O50": [10.39, 10.81, 7.57], "O52": [1.74, 11.34, 3.41], "O53": [1.64, 2.27, 0.61], "O57": [4.27, 11.06, 4.21], "O58": [8.05, 4.28, 10.87], "O59": [0.6, 1.44, 6.98], "O60": [7.45, 2.67, 5.24], "O61": [6.24, 1.57, 1.64], "O62": [10.99, 5.75, 6.95], "O63": [4.07, 0.65, 10.93], "O64": [10.36, -0.64, 1.08], "O66": [4.89, 3.55, 0.3], "O67": [7.0, 9.2, 6.98], "O68": [7.86, 6.83, 5.44], "O71": [10.7, 2.73, 11.93], "O72": [5.2, 5.04, 4.79], "O74": [6.85, 4.02, 1.83], "O77": [10.36, 8.21, 5.8], "O78": [5.01, 7.22, 8.63], "O79": [3.46, 8.79, 6.68], "O81": [2.43, 7.33, 8.74], "O84": [4.65, 3.1, 3.03], "O86": [5.99, 3.72, 7.41], "Si91": [5.56, 3.03, 1.66], "Si92": [0.53, 3.38, 0.93], "Si95": [6.55, 8.01, 2.35], "Si97": [7.0, 10.81, 6.87], "Si98": [7.33, 3.29, 6.75], "Si100": [11.14, 7.34, 6.92], "Si103": [2.53, 7.56, 7.1], "Si104": [0.0, 6.31, 11.77], "P110": [7.6, 6.22, 6.88]}}]}